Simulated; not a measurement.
{"formula": "Ag2CuPS4", "space_group": "I-4", "property": "effective masses", "method": {"name": "r²SCAN without spin–orbit coupling or phonons, as the bare bands' conductivity masses, averaged over each edge's carriers at 300 K", "program": "The DFT code and BoltzTraP2 26.3.1", "known_error": "In our tests against HSE06 with spin–orbit coupling, r²SCAN's mean masses were 8% off for the electrons of 12 semiconductors and 13% off for the holes of nine, which were mostly too light."}, "notes": ["A carrier's mass is the harmonic mean over directions.", "The distance to the next band is the least at one k-point, among the states within 0.1 eV of the edge.", "Coordinates of k are in the reciprocal axes of the conventional cell.", "The remaining notes are on the crystal's structure and ground state.", "r²SCAN puts Cu's and Ag's filled d levels too high, so such a compound's gap is typically 0.6 to 1.1 eV too narrow, and can close."], "structure": {"cell": {"a": 5.645, "c": 10.004}, "sites": [["Ag", "2a", 0, 0, 0], ["Ag", "2c", 0, 0.5, 0.25], ["Cu", "2b", 0, 0, 0.5], ["P", "2d", 0, 0.5, 0.75], ["S", "8g", 0.1926, 0.2699, 0.6308]], "relaxed_in": "r²SCAN", "starting_structure": "a calculated one from the Alexandria database"}, "values": {"electron_mass_mₑ": 0.25, "electron_masses_by_direction_mₑ": {"in the ab plane": 0.24, "along c": 0.27}, "electron_density_of_states_mass_mₑ": 0.24, "effective_density_of_conduction_states_at_300_K_per_cm3": 2.9e+18, "conduction_bottom_at": "Γ", "distance_to_the_next_conduction_band_eV": 0.82, "hole_mass_mₑ": 1.2, "hole_masses_by_direction_mₑ": {"in the ab plane": 1.0, "along c": 1.6}, "hole_density_of_states_mass_mₑ": 3.3, "effective_density_of_valence_states_at_300_K_per_cm3": 1.5e+20, "valence_top_at": "near k = (0.6, 0.01, 0)", "distance_to_the_next_valence_band_eV": 0.01}, "ground_state": {"method": "r²SCAN", "program": "dft", "energy_above_hull_meV_per_atom": 6, "magnetic_order": "none"}, "run_times": {"this_property": ["r²SCAN single point with band energies, 2 runs (8 atoms, 4×4×4 k-mesh): 8 s (bands at 50 k-points) and 27 s (bands at 67 k-points) on 4 vCPUs.", "r²SCAN single point with band energies, 4 runs (8 atoms, 4×4×4 k-mesh): from 10 s (bands at 283 k-points) to 14 s (bands at 258 k-points) on 16 vCPUs, summing to 45 s.", "BoltzTraP2, band interpolation and Boltzmann transport (8 atoms, 4 bands, 622 irreducible k-points): 30 s on 4 vCPUs (Intel Xeon).", "Together these used 16 vCPU-minutes."]}}